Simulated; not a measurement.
{"formula": "Sr2CoTaO6", "space_group": "Fm-3m", "property": "point defect", "of": {"defect": "Ni on Ta's site"}, "method": {"name": "HSE06 supercell at one k-point, with the atoms held where r²SCAN left them after a search in PBEsol, and corrected for its size", "program": "VASP 6.6.1, with our DFT code for the band gap and the permittivities, and pydefect 0.10.1 for the correction", "known_error": "Twelve levels of V to Ni in five semiconductors, none an oxide or halide, lay 0.2 eV too near the valence band on average and up to 0.75."}, "notes": ["Where Ni has a partly filled d or f shell, its levels are less sure, since its structures and spins come from semilocal functionals, and a hybrid too can misplace such a shell.", "Only the nearest neighbours are listed, so longer bonds may be left out. The host's Co may turn high-spin beside a defect, which wasn't sought, so lower states may have been missed.", "HSE06 may make the gap of a non-magnetic compound of Co far too wide, as it does pyrite's by over 1 eV, so levels may lie nearer one edge or both than is given.", "The remaining notes are on the crystal's structure and ground state.", "The gap in r²SCAN is typically 20 to 30% too narrow, by our tests."], "caution": "Some of these results are doubtful; see the notes after them.", "structure": {"cell": {"a": 7.765}, "sites": [["Sr", "8c", 0.25, 0.25, 0.25], ["Co", "4a", 0, 0, 0], ["Ta", "4b", 0.5, 0.5, 0.5], ["O", "24e", 0.2461, 0, 0]], "relaxed_in": "r²SCAN", "starting_structure": "a calculated one from the Open Quantum Materials Database"}, "values": {"host_band_gap_eV": 3.98, "stable_charges": null, "transition_levels": [{"charges": "0/-1", "above_valence_band_eV": null, "below_conduction_band_eV": null}, {"charges": "-1/-2", "above_valence_band_eV": 0.92, "below_conduction_band_eV": 3.06}, {"charges": "-2/-3", "above_valence_band_eV": 1.66, "below_conduction_band_eV": 2.32}]}, "ground_state": {"method": "r²SCAN", "program": "our DFT code", "energy_above_hull_meV_per_atom": 0, "magnetic_order": "none"}, "notes_on_the_results": {"notes": ["Charges from −1 to −4 were calculated, in a supercell of 60 atoms whose images lie 9.5 Å apart. There, at one mean-value k-point, away from Γ, VASP relaxed 21 defect structures with PBEsol, and then, with r²SCAN, the best at each charge that the defect held. A relaxation stops, often at its first step in the second functional, once it is predicted to gain under 4 meV more in the first or 8 meV in the second, and that gain is counted. One that runs out of steps may have up to 50 meV left. The size correction (after Kumagai and Oba) uses a static permittivity of 21.", "VASP then ran HSE06 on three of the defect's structures and on the perfect cell, with the atoms held. Those are the states that were stable in r²SCAN or might become so, with any other spin that lay lowest in PBEsol but that neither of the two could hold, and the hybrid hasn't tested any other charge. The valence-band top is the perfect cell's highest level, moved by r²SCAN's step from its k-point to the true top, and the gap of 4.0 eV is HSE06's by our DFT code. These values leave out spin–orbit coupling, which narrows the ground state's gap by 0.03 eV.", "The study in r²SCAN has these doubts. At a charge of 0 no state was found that holds the hole tightly, but it may well trap itself on Co, so that charge's energy and levels aren't settled. The hybrid ran only on its structures, so a level beside a charge of 0 isn't settled here either.", "As the Fermi level rises through the gap, the defect's charge seems to go from 0 to −1, then −2, then −3. (0/−1) isn't settled: at a charge of 0, a further hole may well be held like the one before it, but this method can't show by how much. (−1/−2) lies 0.92 eV above the valence-band top and 3.06 eV below the conduction-band bottom. (−2/−3) lies 1.66 eV above the valence-band top and 2.32 eV below the conduction-band bottom. It isn't known whether the defect can turn positive.", "Counting from the valence-band top, the study from r²SCAN's energies, in the same gap, has (0/−1) not settled; (−1/−2) at 1.88 eV; (−2/−3) at 2.17 eV. Not all of that study's levels are settled.", "At a charge of −3, with two unpaired electrons and 78% of the atoms' spin on one Ni, it has 6 O at 2.01 Å, where Ta had 6 O at 1.97 Å. At a charge of −2, with three unpaired electrons and 68% of the atoms' spin on one Ni, it has 6 O at 2.00 Å, where Ta had 6 O at 1.97 Å. At a charge of −1, with two unpaired electrons and 74% of the atoms' spin on one Co and one Ni, it has 6 O at 2.01 Å, where Ta had 6 O at 1.97 Å.", "At a charge of −1, HSE06 leaves a force of 1.1 eV/Å, net of any in the perfect cell, on an atom, so that state might gain up to some tenths of an eV by relaxing."]}, "run_times": {"this_property": ["Our DFT code, r²SCAN single point (10 atoms, 5×5×5 k-mesh): 5 s on 4 vCPUs (AMD EPYC).", "Our DFT code, HSE06 single point with band energies (10 atoms, 5×5×5 k-mesh, bands at 1 k-point): 11 s on 16 vCPUs (AMD EPYC).", "Our DFT code, r²SCAN single point with band energies (10 atoms, 6×6×6 k-mesh, bands at 4 k-points): 6 s on 4 vCPUs (AMD EPYC).", "Our DFT code, r²SCAN DFPT Γ-point phonons, permittivity and Born charges with their ground state (10 atoms, 5×5×5 k-mesh, further k-points of its own for the field's response): 27 s on 16 vCPUs (AMD EPYC).", "pydefect, finite-size charge corrections, 28 runs: 2 to 4 s each on 4 vCPUs (AMD EPYC), summing to 82 s.", "Its runs, timed or not, include those on the perfect crystal, and the semilocal search for the defect's structures."]}}